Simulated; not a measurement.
{"material": "amorphous SiO₂/largely crystalline HfO₂ with an oxide layer of 50% Ag and 50% Y, at 10.9×10¹⁴ cations/cm²", "family": "thinner and thicker dipole layers between amorphous silica and largely crystalline hafnia", "design": {"dopant": "Ag", "codopant": "Y", "share": 50, "cations": 12}, "added_cations_1e14_per_cm2": {"Ag": 5.44, "Y": 5.44}, "method": "Learned potentials made this structure. NEP89 quenched the two films, and PET-MAD relaxed them, and then, with every mass set to 25 u, melted the middle of the stack at 5000 K, held it at 3200 K for 4.5 ps, cooled it to 1400 K in 9 ps and then to 100 K, and relaxed it. r²SCAN at 500 eV (PAW, Γ point, dipole correction) then relaxed it for up to 12 steps, towards 0.12 eV/Å. Atoms tagged 0 stayed where the potentials put them, and those tagged 2 moved as one body. The undoped stacks' and crystalline oxides' values were calculated beforehand in the DFT code, with the same PAW files. A threshold shift is the vacuum step of a blank, which is the same stack with a layer of HfO₂, less this stack's. The blank's layer has as many cations as this one. What HSE06 adds to the blank is taken from a blank with eight. No cell was tested for whether bonds still join the silica to the hafnia.", "check_against_measurements": "At this dose the method failed its check. With La, Al and Y, mean shifts from the blank were 0.37 V off, where predicting no shift gives 0.29, though the three came out in the measured order. From the stack with no layer, which wasn't the check's zero, they were 0.20 V off. The measured values were interpolated or scaled from other doses, and the other elements and quantities are unchecked at this one. No measured shift was compared for Ag. Measured with Y alone, in other stacks: −0.14 V for 0.1 nm of its oxide, and −0.22 V for 0.7 nm (Zheng et al., IEEE Transactions on Electron Devices, 2022).", "limits": "There is no silicon channel, gate metal or fixed charge, and the layer was put at the interface by hand. The potentials have no explicit long-range electrostatics. PET-MAD's energies favour large dipoles more than r²SCAN's do, so it probably exaggerates differences between layers. The slab's free faces can set its gap. The melt's height is fixed by an assumed volume for each oxide, which the added thickness mostly repeats.", "note": "This is one small glass. Its step scatters from glass to glass by 0.6 to 1.2 V, depending on the layer, so only the mean of many is a prediction. A state's shares are as the DFT code divides it among the atoms, and another division would give other shares.", "zero_of_the_shifts": "The blank only adds HfO₂ to HfO₂, which should shift nothing, yet its vacuum step lies 0.41 ± 0.05 V from that of the stack with no layer, for an unknown cause. So the zero of these shifts is unsure by about that much, and those from the blank were mostly more negative than the measured ones.", "threshold_shift_of_all_cells_V": {"mean": -1.019, "standard_error": 0.088, "cells": 117, "mean_from_the_stack_with_no_layer": -0.579}, "r2SCAN": {"vacuum_step_hafnia_less_silica_eV": 0.082, "slab_gap_eV": 0.565, "highest_filled_state_shares": {"Si": 0.0, "O": 0.56, "Hf": 0.04, "Ag": 0.4, "Y": 0.0}, "lowest_empty_state_shares": {"Si": 0.01, "O": 0.4, "Hf": 0.02, "Ag": 0.56, "Y": 0.01}, "threshold_shift_V": -1.605, "largest_force_left_eV_per_angstrom": 0.373, "dopants": {"Ag": {"effective_coordination_number": 3.05, "oxygen_bond_angstrom": 2.271, "share_of_its_oxygens_on_Si": 0.22, "share_of_its_oxygens_on_Hf": 0.78}, "Y": {"effective_coordination_number": 4.94, "oxygen_bond_angstrom": 2.243, "share_of_its_oxygens_on_Si": 0.42, "share_of_its_oxygens_on_Hf": 0.62}}, "Si_O_Si_bridges": 43, "oxygens_on_one_Si": 10, "O_O_bonds": 0}, "structure_from_the_learned_potentials": {"cell_angstrom": [10.5, 10.5, 30.0], "elements": "Si O O O O O O O O O Si Si O Si O O O O O Si O O Si Si Si O O Si O O O O O Si Si Si Si O O O Si O Si O O Si O Si O O O O O O O Si Si O O Si O Si Si O O Si O O O O O Si Hf Hf O Hf Hf O O O Hf O Hf O O O O O O O O O O O Hf Hf O O O O O O O O O O O Hf O O O Hf O Hf Hf O Hf O O Hf O Hf Hf O O Hf O O Hf O O Hf Hf O Hf O O O Hf O Hf O O Hf O O Ag Y Y Ag Ag Y Y O O Ag Y O O O O O O O Y O Ag Ag", "tags": "010010000000111110100001100110100011110101010110101010110010011000011110111212122212222222211122112221121221121212111212122211122111212111121221111111111111111111111111", "positions_angstrom": [[1.001, 0.464, 6.256], [0.862, 8.857, 9.835], [0.733, 9.462, 5.63], [10.414, 1.648, 5.915], [3.194, 8.171, 11.183], [9.079, 9.995, 8.593], [3.467, 5.588, 7.468], [7.79, 6.24, 5.268], [2.524, 7.428, 5.643], [0.857, 7.606, 7.581], [3.625, 1.691, 6.72], [9.263, 5.832, 5.851], [6.183, 1.236, 12.251], [4.448, 9.097, 11.558], [5.07, 2.064, 10.049], [6.259, 3.764, 12.021], [8.011, 6.7, 11.366], [1.061, 4.887, 7.818], [8.084, 10.441, 14.931], [0.24, 6.236, 8.211], [2.949, 3.075, 7.206], [9.174, 3.035, 7.948], [0.988, 7.881, 5.979], [9.006, 5.592, 10.709], [2.305, 2.406, 13.386], [4.939, 6.402, 5.32], [7.831, 2.153, 5.89], [9.237, 1.009, 14.561], [10.345, 6.135, 9.806], [4.55, 7.909, 7.4], [1.716, 3.938, 13.385], [6.599, 3.22, 7.948], [0.977, 0.293, 7.862], [2.572, 4.368, 8.081], [6.277, 2.456, 11.113], [0.118, 10.171, 9.142], [1.574, 8.346, 11.241], [7.544, 9.039, 10.437], [10.41, 6.859, 5.258], [5.711, 8.163, 12.017], [3.802, 6.824, 6.435], [7.646, 2.39, 10.195], [9.294, 2.764, 6.324], [8.113, 4.819, 9.618], [5.089, 1.95, 6.052], [6.801, 7.681, 10.92], [2.643, 4.29, 9.683], [7.906, 3.385, 8.925], [9.758, 4.752, 11.868], [3.947, 0.714, 7.953], [4.168, 10.078, 12.838], [9.305, 6.053, 7.475], [10.461, 0.641, 10.451], [6.349, 5.993, 7.43], [1.486, 1.834, 12.068], [4.886, 0.982, 13.241], [7.565, 9.588, 8.924], [6.233, 4.165, 5.493], [1.348, 9.659, 12.196], [6.339, 5.727, 5.823], [6.504, 0.295, 8.698], [5.005, 0.678, 9.201], [0.511, 0.555, 11.975], [2.498, 0.951, 5.808], [7.126, 8.416, 7.905], [6.422, 2.822, 6.361], [9.533, 4.225, 5.598], [1.14, 6.973, 11.922], [5.854, 7.099, 9.727], [3.901, 2.289, 12.989], [4.635, 9.983, 10.225], [5.906, 7.376, 8.135], [9.192, 1.937, 17.667], [8.724, 3.153, 20.568], [6.659, 1.843, 20.278], [8.828, 7.074, 24.313], [3.722, 6.096, 19.642], [1.824, 8.328, 22.729], [2.262, 7.37, 19.78], [1.828, 0.353, 22.923], [3.577, 9.74, 23.212], [5.327, 8.328, 22.731], [7.545, 4.45, 16.786], [0.08, 5.924, 24.736], [3.577, 3.117, 24.684], [8.827, 5.601, 22.927], [0.077, 8.364, 24.685], [5.326, 3.077, 22.727], [7.073, 3.116, 24.683], [7.076, 8.366, 24.688], [3.578, 0.677, 24.737], [7.444, 6.298, 17.56], [6.069, 8.62, 16.365], [7.126, 9.871, 21.06], [3.577, 4.489, 23.212], [0.077, 9.738, 23.215], [8.428, 3.631, 18.621], [5.191, 4.33, 18.802], [0.078, 3.115, 24.682], [7.076, 0.676, 24.742], [1.828, 3.078, 22.727], [0.019, 3.935, 20.998], [9.431, 1.434, 19.784], [3.578, 5.926, 24.74], [3.565, 9.778, 21.059], [8.826, 8.328, 22.731], [5.329, 0.352, 22.923], [8.851, 9.919, 19.838], [3.642, 4.52, 21.09], [5.326, 5.603, 22.924], [4.008, 1.871, 20.331], [7.077, 9.739, 23.217], [10.348, 8.792, 18.776], [1.829, 7.073, 24.311], [5.317, 0.199, 20.389], [2.09, 10.31, 18.552], [4.021, 4.302, 17.111], [8.826, 0.352, 22.928], [2.181, 4.89, 16.195], [5.328, 1.824, 24.311], [7.859, 8.203, 19.13], [8.827, 1.824, 24.312], [5.327, 7.074, 24.313], [7.076, 5.927, 24.737], [0.754, 2.596, 18.145], [0.783, 4.569, 17.598], [8.288, 0.152, 17.957], [0.078, 0.676, 24.738], [1.828, 1.825, 24.31], [5.501, 9.833, 18.636], [0.052, 9.77, 21.089], [1.79, 9.211, 20.179], [7.076, 4.489, 23.212], [4.307, 6.536, 17.701], [0.078, 4.489, 23.212], [2.485, 4.528, 18.791], [7.133, 4.38, 21.112], [9.709, 3.995, 16.407], [6.026, 7.753, 18.206], [1.83, 5.603, 22.92], [9.32, 7.245, 17.995], [3.573, 8.367, 24.682], [8.826, 3.078, 22.728], [5.403, 3.362, 20.516], [10.175, 1.2, 15.915], [10.015, 0.439, 13.228], [1.907, 6.852, 15.17], [1.991, 1.219, 16.851], [6.555, 3.213, 14.127], [1.984, 9.496, 14.455], [1.487, 8.702, 17.057], [2.0, 3.018, 20.389], [1.462, 4.907, 11.369], [10.335, 5.823, 18.76], [10.06, 6.971, 16.135], [3.994, 8.385, 15.899], [9.807, 4.341, 14.23], [5.448, 1.142, 14.726], [7.857, 4.867, 14.801], [5.348, 7.122, 20.034], [5.637, 4.276, 15.943], [8.722, 2.461, 14.0], [7.487, 2.352, 16.536], [3.686, 2.398, 17.106], [6.477, 0.251, 16.568], [2.078, 1.445, 14.638], [7.197, 7.136, 21.344], [9.052, 8.595, 15.309]]}, "structure_after_r2SCAN": {"cell_angstrom": [10.5, 10.5, 30.0], "elements": "Si O O O O O O O O O Si Si O Si O O O O O Si O O Si Si Si O O Si O O O O O Si Si Si Si O O O Si O Si O O Si O Si O O O O O O O Si Si O O Si O Si Si O O Si O O O O O Si Hf Hf O Hf Hf O O O Hf O Hf O O O O O O O O O O O Hf Hf O O O O O O O O O O O Hf O O O Hf O Hf Hf O Hf O O Hf O Hf Hf O O Hf O O Hf O O Hf Hf O Hf O O O Hf O Hf O O Hf O O Ag Y Y Ag Ag Y Y O O Ag Y O O O O O O O Y O Ag Ag", "tags": "010010000000111110100001100110100011110101010110101010110010011000011110111212122212222222211122112221121221121212111212122211122111212111121221111111111111111111111111", "positions_angstrom": [[1.001, 0.464, 6.256], [0.841, 8.99, 9.875], [0.733, 9.462, 5.63], [10.414, 1.648, 5.915], [3.111, 8.336, 11.332], [9.079, 9.995, 8.593], [3.467, 5.588, 7.468], [7.79, 6.24, 5.268], [2.524, 7.428, 5.643], [0.857, 7.606, 7.581], [3.625, 1.691, 6.72], [9.263, 5.832, 5.851], [6.11, 1.302, 12.108], [4.449, 9.204, 11.628], [5.033, 2.123, 9.927], [6.018, 3.917, 11.796], [7.982, 6.721, 11.334], [1.061, 4.887, 7.818], [7.942, 10.883, 14.814], [0.24, 6.236, 8.211], [2.949, 3.075, 7.206], [9.174, 3.035, 7.948], [0.988, 7.881, 5.979], [9.022, 5.659, 10.677], [2.255, 2.663, 13.198], [4.939, 6.402, 5.32], [7.831, 2.153, 5.89], [8.928, 1.518, 14.243], [10.371, 6.257, 9.809], [4.55, 7.909, 7.4], [1.908, 4.248, 13.275], [6.599, 3.22, 7.948], [0.977, 0.293, 7.862], [2.572, 4.368, 8.081], [6.194, 2.541, 11.02], [0.09, 10.252, 9.118], [1.515, 8.647, 11.323], [7.52, 9.055, 10.441], [10.41, 6.859, 5.258], [5.671, 8.19, 12.022], [3.802, 6.824, 6.435], [7.622, 2.432, 10.203], [9.294, 2.764, 6.324], [8.182, 4.826, 9.6], [5.089, 1.95, 6.052], [6.761, 7.705, 10.92], [2.633, 4.364, 9.693], [7.906, 3.385, 8.925], [9.851, 4.894, 11.83], [3.947, 0.714, 7.953], [4.215, 10.185, 12.915], [9.305, 6.053, 7.475], [10.397, 0.842, 10.311], [6.349, 5.993, 7.43], [1.204, 2.247, 11.988], [4.832, 1.187, 13.117], [7.565, 9.588, 8.924], [6.233, 4.165, 5.493], [1.305, 10.055, 12.138], [6.339, 5.727, 5.823], [6.504, 0.295, 8.698], [5.004, 0.69, 9.189], [0.365, 0.887, 11.845], [2.498, 0.951, 5.808], [7.126, 8.416, 7.905], [6.422, 2.822, 6.361], [9.533, 4.225, 5.598], [0.978, 7.329, 12.08], [5.82, 7.116, 9.728], [3.735, 2.311, 12.628], [4.617, 10.028, 10.254], [5.906, 7.376, 8.135], [8.973, 2.853, 17.382], [8.47, 4.103, 20.264], [6.4, 2.759, 19.97], [8.582, 8.069, 23.976], [3.459, 6.963, 19.311], [1.579, 9.323, 22.392], [1.95, 8.164, 19.522], [1.582, 1.349, 22.586], [3.331, 10.736, 22.875], [5.081, 9.324, 22.394], [7.301, 5.28, 16.447], [-0.165, 6.919, 24.4], [3.331, 4.112, 24.347], [8.582, 6.597, 22.59], [-0.168, 9.359, 24.348], [5.08, 4.073, 22.39], [6.828, 4.111, 24.346], [6.831, 9.362, 24.351], [3.333, 1.672, 24.4], [7.282, 7.183, 17.158], [5.648, 9.43, 16.091], [6.9, 10.823, 20.728], [3.332, 5.484, 22.875], [-0.168, 10.734, 22.878], [8.059, 4.463, 18.276], [4.948, 5.225, 18.462], [-0.168, 4.111, 24.345], [6.831, 1.672, 24.405], [1.582, 4.074, 22.39], [-0.231, 4.848, 20.669], [9.167, 2.378, 19.477], [3.332, 6.922, 24.403], [3.309, 10.704, 20.705], [8.581, 9.324, 22.394], [5.084, 1.348, 22.586], [8.628, 10.852, 19.589], [3.388, 5.444, 20.744], [5.08, 6.598, 22.587], [3.743, 2.786, 19.982], [6.831, 10.734, 22.88], [10.119, 9.53, 18.709], [1.583, 8.069, 23.974], [5.085, 1.121, 20.092], [1.928, 10.896, 18.137], [3.801, 5.192, 16.777], [8.581, 1.347, 22.591], [1.974, 5.844, 15.85], [5.082, 2.819, 23.974], [7.594, 9.108, 18.826], [8.581, 2.82, 23.975], [5.081, 8.069, 23.976], [6.83, 6.923, 24.4], [0.529, 3.477, 17.779], [0.566, 5.538, 17.279], [8.226, 0.992, 17.631], [-0.168, 1.672, 24.401], [1.583, 2.821, 23.974], [5.334, 10.721, 18.355], [-0.144, 10.818, 20.771], [1.551, 9.991, 20.022], [6.83, 5.485, 22.875], [4.039, 7.368, 17.354], [-0.167, 5.485, 22.875], [2.244, 5.393, 18.426], [6.877, 5.337, 20.756], [9.469, 4.873, 16.204], [5.799, 8.611, 17.896], [1.584, 6.599, 22.584], [9.075, 8.015, 17.933], [3.328, 9.363, 24.346], [8.581, 4.073, 22.392], [5.159, 4.272, 20.208], [9.899, 2.223, 15.411], [9.8, 0.769, 13.046], [1.531, 7.153, 14.208], [1.823, 2.033, 16.669], [6.246, 3.787, 13.966], [1.43, 10.026, 14.45], [1.141, 9.303, 17.015], [1.739, 3.942, 20.124], [1.545, 5.178, 11.335], [9.984, 6.505, 18.631], [10.316, 7.795, 16.233], [3.563, 8.792, 15.598], [9.606, 4.398, 14.06], [5.292, 1.694, 14.56], [7.747, 5.342, 14.42], [5.029, 8.052, 19.691], [5.414, 5.153, 15.591], [8.256, 2.796, 13.508], [7.247, 3.148, 16.175], [3.449, 3.284, 16.707], [6.312, 0.975, 16.404], [1.99, 1.759, 14.489], [6.917, 8.063, 21.047], [9.184, 9.26, 15.224]]}, "run_times": ["melt and quench of 2 cells with the learned potential PET-MAD, 64 runs (168 atoms): 2,908 to 5,626 s each on 4 vCPUs (AMD EPYC, Intel Xeon).", "r²SCAN relaxation, 120 runs (168 atoms): 112 to 866 s each on 16 vCPUs (AMD EPYC, Intel Xeon).", "HSE06 single point, 4 runs (168 atoms): 666 to 1,757 s each on 16 vCPUs (AMD EPYC, Intel Xeon)."]}